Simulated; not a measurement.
{"material": "amorphous Hf₇₀Al₂₁Ti₉ oxide", "nominal_atomic_percent": {"Al": 7.25, "Hf": 24.18, "O": 65.46, "Ti": 3.11}, "how_its_cells_were_made": "The learned potential PET-MAD-S 1.6 cooled 6 melts of about 100 atoms (starting temperature 4200 to 4400 K) at 92 to 98 K/ps, with its pressure corrected to DFT's, to 45% of their starting temperature, and then to 300 K in a few ps. VASP, in r²SCAN+rVV10 without spin, then relaxed each glass's atoms and volume at 0 K. Springs kept the hot anions from pairing. So fast a quench leaves more disorder than a real glass has, and the composition may really crystallise or unmix.", "cell": "Number 4 of 6. One cell's values scatter about the glass's.", "atoms_in_the_cell": {"Al": 8, "Hf": 25, "O": 68, "Ti": 3}, "structure": {"method": "A learned potential's quench, last relaxed in r²SCAN+rVV10 by our DFT code.", "cubic_cell_side_angstrom": 10.625, "positions_angstrom": {"Al": [[8.96, 4.87, 6.71], [6.88, 0.63, 10.36], [0.75, 3.04, 8.92], [10.29, 3.14, 4.17], [3.24, 9.93, 3.84], [4.03, 4.61, 3.16], [5.76, 0.95, 7.77], [8.02, 9.56, 8.13]], "Hf": [[8.86, 2.3, 1.54], [3.67, 4.79, 8.14], [3.89, 6.96, 5.36], [3.09, 10.31, 7.4], [5.84, 3.96, 6.12], [7.29, 6.97, 0.87], [1.71, 4.49, 5.76], [7.72, 7.37, 5.83], [7.75, 1.54, 5.66], [7.42, 3.76, 9.1], [10.06, 6.04, 10.0], [4.65, 9.35, 0.58], [6.88, 4.59, 3.28], [1.94, 8.06, 9.93], [9.23, 9.69, 0.76], [0.42, 7.97, 6.92], [2.04, 6.84, 2.45], [4.54, 5.67, 0.25], [5.09, 8.1, 8.21], [3.6, 1.82, 10.31], [5.68, 1.61, 2.74], [10.6, 0.33, 8.83], [9.88, 9.01, 3.83], [6.57, 9.18, 3.51], [1.2, 0.7, 1.44]], "O": [[3.66, 9.08, 9.37], [9.41, 6.78, 6.84], [7.11, 8.12, 7.64], [10.12, 1.08, 0.32], [8.97, 4.11, 3.29], [3.03, 8.17, 3.83], [1.39, 2.7, 4.72], [0.67, 5.1, 2.84], [8.52, 10.46, 9.58], [5.79, 7.89, 4.86], [0.56, 4.15, 10.34], [4.33, 2.89, 3.16], [5.27, 1.05, 0.73], [5.95, 8.32, 1.78], [2.82, 5.57, 4.09], [5.24, 5.13, 4.48], [4.04, 1.25, 8.45], [9.13, 5.81, 1.14], [10.03, 2.12, 8.32], [1.3, 0.88, 6.96], [4.74, 10.23, 2.95], [8.31, 8.72, 2.3], [7.45, 0.33, 7.2], [7.59, 6.38, 2.88], [6.93, 2.99, 1.98], [9.66, 1.58, 4.85], [8.15, 9.15, 4.93], [6.88, 0.53, 4.02], [8.61, 3.25, 10.58], [1.06, 6.62, 0.54], [9.04, 4.97, 8.55], [3.28, 7.75, 1.04], [1.66, 1.59, 9.53], [3.9, 3.87, 10.0], [0.13, 2.61, 2.36], [5.69, 1.96, 6.35], [7.73, 0.57, 1.3], [10.16, 10.45, 2.45], [7.88, 3.32, 6.97], [0.52, 9.45, 5.32], [0.27, 7.69, 2.69], [6.12, 9.77, 9.82], [5.31, 5.35, 2.06], [2.32, 2.48, 1.23], [4.86, 6.33, 7.07], [10.28, 4.32, 5.63], [1.47, 9.35, 8.24], [6.64, 5.2, 10.48], [5.63, 4.22, 8.14], [0.62, 7.05, 8.73], [1.76, 6.48, 6.17], [9.4, 7.03, 4.45], [3.06, 0.13, 5.4], [7.48, 5.39, 5.71], [3.3, 6.41, 9.27], [1.86, 0.23, 3.29], [5.13, 9.96, 7.35], [8.75, 7.81, 10.34], [1.69, 4.06, 7.81], [5.53, 7.36, 10.2], [6.57, 1.87, 9.16], [2.98, 0.01, 0.69], [0.57, 9.51, 0.07], [6.86, 3.01, 4.53], [9.69, 9.43, 7.64], [3.68, 4.11, 6.23], [3.43, 8.36, 6.75], [2.92, 5.02, 1.64]], "Ti": [[9.59, 6.0, 2.94], [1.29, 3.97, 1.41], [1.22, 0.84, 5.2]]}}, "density": {"method": "The volume that VASP's r²SCAN+rVV10 gave after the learned potential's quench.", "known_error": "It was 4% from the measured density (root mean square) in 45 oxide glasses and dense films.", "g_per_cm3": 8.18}, "thermal_conductivity": {"method": "Calculated by the harmonic theory of Allen and Feldman, in r²SCAN+rVV10 without spin, by our plane-wave PAW DFT code. That relaxed the cell's atoms again at its volume, to 0.003 eV/Å, and found its force constants by perturbation theory, at 500 eV and Γ. They were interpolated to 4×4×4 wavevectors, with the long-ranged forces of the Born charges. A mode's diffusivity sums its couplings to the others by the heat flux, and we gave that sum's delta function a Gaussian's standard deviation of 1.2 meV, which is four spacings of the lower half of the modes. The modes have Bose–Einstein statistics, and the structure is frozen at every temperature. Anharmonicity, the long free paths of sound waves, any electrons' heat and a film's interfaces are left out.", "known_error": "It usually reads low, and it failed its check on films. For about 55 bulk oxide glasses at room temperature, it gave a median 0.8 of the measured value, and 0.65 to 1.1 for eight in ten. About a quarter of those were measured as diffusivities, which we multiplied by our own heat capacities. For 19 oxide and nitride films the median was 0.8 too, but that range was 0.5 to 1.6, and it predicted the changes between one laboratory's films no better than assuming none. In–Zn and In–Ga–Zn oxides read 0.45 to 0.75, and no oxide of Hf or Zr could be checked. Other temperatures are nearly unchecked, and the cold values can be much lower still, as Si₃N₄'s was at 100 K.", "at_300_k_w_per_m_k": 0.868, "along_x_y_and_z_at_300_k_w_per_m_k": [0.867, 0.821, 0.915], "by_temperature_w_per_m_k": {"100 K": 0.382, "150 K": 0.553, "200 K": 0.69, "250 K": 0.792, "300 K": 0.868, "400 K": 0.963, "500 K": 1.02, "600 K": 1.05}}, "dielectric_response": {"method": "Perturbation theory in r²SCAN+rVV10 by our DFT code, on a shifted 2×2×2 mesh, with the ions' part from the harmonic modes at Γ. One soft mode can dominate that part in a cell.", "known_error": "These weren't themselves checked against measurements. In 356 oxide cells both constants were a median 2% above those of a method in VASP, whose static constant erred by about 25% against measured oxides. That one was 1.6 to 1.8 times too high for five of nine films with much La or Zr, and only 0.4 to 0.6 of the four highest measured constants, those of Nb₂O₅, SrTa₂O₆, LaLuO₃ and a bismuth borate.", "electronic_dielectric_constant": 4.3, "static_dielectric_constant": 18.8, "mean_born_charges_e": {"Al": 3.07, "Hf": 4.95, "O": -2.39, "Ti": 4.73}}, "run_times": ["r²SCAN+rVV10 relaxation, perturbation theory with a field and Allen–Feldman sums in our DFT code (104 atoms): 870 s on 16 vCPUs (AMD EPYC)."]}